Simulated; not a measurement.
{"formula": "In2Sn2S5", "space_group": "C2/m", "property": "relaxed structure and formation energy", "method": {"name": "r²SCAN+rVV10", "program": "dft"}, "notes": ["A learned potential took the relaxation's first steps, and DFT finished it. No distortion of lower symmetry was looked for, except any that an order of spins or orbitals brings, so the crystal may be unstable against one.", "The values with spin–orbit coupling rest on a further run, with no atom moved. All the others leave it out.", "The hull is built from a list of measured and predicted phases of these elements, in the same method. Most of those were relaxed by a learned potential and then loosely by DFT, which in a few left the potential's cell as it was.", "A label such as S1 counts that element's sites, in the structure's order.", "The formation energy is relative to fcc In, grey Sn and orthorhombic S₈.", "Our list of phases has no other structure of this formula, so none was compared."], "caution": "Some of these results are doubtful; see the notes after them.", "structure": {"cell": {"a": 13.94, "b": 3.985, "c": 10.263, "beta": 118.98}, "sites": [["In", "4i", 0.2236, 0, 0.6184], ["Sn", "4i", 0.4136, 0, 0.0979], ["S", "2a", 0, 0, 0], ["S", "4i", 0.2239, 0, 0.8496], ["S", "4i", 0.3749, 0, 0.5474]], "relaxed_in": "r²SCAN+rVV10", "before_relaxation": {"source": "a calculated one from the Alexandria database", "space_group": "C2/m", "cell": {"a": 14.35, "b": 4.047, "c": 10.332, "beta": 118.72}, "sites": [["In", "4i", 0.2187, 0, 0.6134], ["Sn", "4i", 0.4107, 0, 0.091], ["S", "2a", 0, 0, 0], ["S", "4i", 0.2205, 0, 0.8462], ["S", "4i", 0.3728, 0, 0.5537]]}}, "values": {"formation_energy_eV_per_atom": -0.512, "energy_above_hull_meV_per_atom": 149, "cohesive_energy_eV_per_atom": 3.58, "band_gap_eV": 0.47, "gap_is_direct": false, "least_direct_gap_eV": 0.56, "density_g_per_cm3": 4.18, "volume_Å3_per_atom": 27.71, "magnetic_order": "none", "formation_energy_with_spin_orbit_eV_per_atom": -0.507, "band_gap_with_spin_orbit_eV": 0.46, "least_direct_gap_with_spin_orbit_eV": 0.56, "dimensions_of_bonding": 3, "is_polar": false, "nearest_neighbours_Å": {"In–S": 2.37, "Sn–S": 2.64}, "neighbours": {"In": "4 S (1 at 2.37, 1 at 2.54 and 2 at 2.55 Å) [InS₄, with angles of 94, 103, 114 and 133°]", "Sn": "5 S (1 at 2.64, 2 at 2.76 and 2 at 2.99 Å) [1 more S at 3.40 Å]", "S1": "4 Sn at 2.76 Å", "S2": "1 In at 2.37 Å and 3 Sn (1 at 2.64 and 2 at 2.99 Å)", "S3": "3 In (1 at 2.54 and 2 at 2.55 Å)"}, "shortest_distances_of_other_pairs_Å": {"In–In": 3.49, "Sn–Sn": 3.81}, "lowest_mixture_of_other_formulas": [{"formula": "In2S3", "space_group": "I4_1/amd", "share_of_atoms": 0.556, "formation_energy_eV_per_atom": -0.772, "structure_is_from": "the Materials Project"}, {"formula": "SnS", "space_group": "Pnma", "share_of_atoms": 0.444, "formation_energy_eV_per_atom": -0.522, "structure_is_from": "the Materials Project"}], "energy_above_that_mixture_meV_per_atom": 149}, "notes_on_the_results": {"notes": ["With a gap as narrow as this crystal's, r²SCAN+rVV10 can put the wrong valley lowest, as it does in Ge.", "Through its 4 S, In shares edges with 2 In, and corners with 2 In (In–S–In 103°) and 3 Sn. Through its 5 S, Sn shares edges with 5 Sn, and corners with 3 In and 2 Sn (Sn–S–Sn 180°).", "No moments survive from a start with parallel spins.", "The band gap is indirect, from the zone-boundary point k = (0, 0, 0.5) to a point near k = (0.34, 0, 0.11). At their nearest, the two edges' k-points lie 0.24 Å⁻¹ apart. The least direct gap lies at a point near k = (0.21, 0, 0.16). Here k is in the reciprocal axes of the conventional cell.", "In r²SCAN+rVV10, a gap as narrow as this crystal's is often half the real one, or less."], "on_the_method": {"known_error": "On compounds with a large volume per atom in our tests, it missed measured formation enthalpies by 0.06 eV per atom and volumes by 1.7% on average. Its competing phases and elements may have used any of our builds. Put on one zero, their energies agreed within 0.13 meV per atom in nine of ten, but about one magnetic run in fifty ended in another state."}}, "run_times": {"relaxation_and_ground_state": ["The learned potential PET-MAD, first guess at the structure, which DFT may not use (9 atoms): 18 s on 4 vCPUs (AMD EPYC).", "r²SCAN+rVV10 single point, 2 runs (9 atoms): 12 s (54 k-points) and 13 s (36 k-points, spin-polarised) on 4 vCPUs.", "r²SCAN+rVV10 relaxation, 2 runs (9 atoms): 9 s (144 k-points, 2 steps) and 13 s (81 k-points, 10 steps) on 16 vCPUs (AMD EPYC).", "r²SCAN+rVV10 single point with band energies (9 atoms, 108 k-points, bands at 158 k-points): 11 s on 16 vCPUs (AMD EPYC).", "r²SCAN+rVV10 single point with band energies, 2 runs (9 atoms, 108 k-points): 11 s (bands at 25 k-points) and 13 s (bands at 10 k-points) on 4 vCPUs (AMD EPYC).", "r²SCAN+rVV10+SOC single point with band energies (9 atoms, 54 k-points, bands at 10 k-points): 12 s on 16 vCPUs (AMD EPYC).", "Together these used 16 vCPU-minutes."]}}